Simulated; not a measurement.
{"formula": "Cr2Al", "space_group": "I4/mmm", "property": "pair of antisites", "of": {"defect": "Al and Cr on each other's sites", "charge": 0}, "method": {"name": "r²SCAN supercell, relaxed in a fixed cell", "program": "dft", "known_error": "It wasn't checked against measurement; in our tests larger cells changed it by up to 0.52 eV, and may change it by more where the two atoms aren't neighbours or leave their sites."}, "notes": ["Two nearby atoms of unlike elements, from among Al and Cr, were exchanged in an antiferromagnetic supercell of 60 atoms that repeats every 9.5 Å, and all atoms were relaxed in the fixed cell.", "The remaining notes are on the crystal's structure and ground state.", "r²SCAN puts the magnetic metals Cr, Fe and Co too low in energy beside many of their compounds, so one that has been made can seem unstable, most of all where that element is among its competing phases.", "r²SCAN can give a metal moments that are too large, or that the real one lacks, and can choose the wrong order."], "caution": "Some of these results are doubtful; see the notes after them.", "structure": {"cell": {"a": 3.01, "c": 8.852}, "sites": [["Cr", "4e", 0, 0, 0.3253], ["Al", "2a", 0, 0, 0]], "relaxed_in": "r²SCAN", "starting_structure": "a calculated one from the Materials Project"}, "values": {"energy_to_exchange_two_nearby_atoms_eV": 0.43}, "ground_state": {"method": "r²SCAN", "program": "dft", "energy_above_hull_meV_per_atom": 15, "magnetic_order": "antiferromagnetic"}, "notes_on_the_results": {"notes": ["Those differ slightly, which adds to the error of any difference between the runs, and can by itself fail a check.", "The cheapest pair is Al–Cr (2.63 Å), whose exchange takes 0.43 eV.", "The mean distance to the atoms that were nearest to each site goes from 2.68 to 2.67 Å with Cr on Al's site (9 Cr and 1 Al, which end at 2.57 to 2.96 Å) and from 2.57 to 2.61 Å with Al on Cr's site (5 Cr and 3 Al).", "The exchanged atoms' moments: Cr +2.7 μB, against −2.4 on its own site. Each is counted in a sphere whose size follows the atom's shortest bond, so part of a change can come from that. It has a net moment of 5.94 μB.", "A learned potential (PET-OMat) gave DFT its first guesses, and found no other low minimum by pushing the atoms around this pair, leaving aside any in which it goes back. Also relaxed: Al–Cr (2.88 Å), 0.04 eV higher."]}, "run_times": {"this_property": ["The learned potential PET-OMat, relaxations of a supercell with an antisite pair (60 atoms, 2 defect positions): 20 s on 16 vCPUs (Intel Xeon).", "r²SCAN relaxation in a fixed cell, 2 runs (60 atoms, 3×3×3 k-mesh, spin-polarised): 2.6 min (3 steps) and 3.6 min (5 steps) on 16 vCPUs (Intel Xeon).", "r²SCAN single point, 3 runs (60 atoms, spin-polarised): from 2.8 min (3×3×3 k-mesh) to 9.9 min (180 k-points) on 16 vCPUs (Intel Xeon), summing to 20 min.", "r²SCAN single point, 2 runs (6 atoms, spin-polarised): 9 s (270 k-points) and 37 s (1,800 k-points) on 4 vCPUs (AMD EPYC).", "r²SCAN relaxation in a fixed cell (60 atoms, 3×3×3 k-mesh, spin-polarised, 4 steps): 26 min on 16 vCPUs (Intel Xeon).", "r²SCAN single point (60 atoms, 3×3×3 k-mesh, spin-polarised): 12 min on 16 vCPUs (Intel Xeon).", "Together these used 17 vCPU-hours.", "Its runs, timed or not, include those on the perfect crystal."]}}